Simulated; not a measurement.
{"formula": "Li4CrGeO6", "space_group": "C2", "property": "electric field gradients and quadrupole couplings", "method": {"name": "r²SCAN+U (U = 1 eV on Cr)", "program": "dft", "known_error": "In our tests on 74 crystals, none a known magnet or with a U, 83 quadrupole couplings lay typically 10% from the measured ones, but small ones can be far off, and in four salts with nearly degenerate d orbitals Fe's Mössbauer splittings were mostly 1.6 to 3 times too large."}, "notes": ["The gradients are for atoms at rest. Vzz is the tensor's principal value of largest size. A coupling is the size of eQVzz/h, for the isotope's tabulated quadrupole moment Q (Stone, IAEA, INDC(NDS)-0833, 2021). A site's number counts its element's sites in the structure's order.", "The gradients are those of the magnetic state, whose order, uneven filling of the orbitals or slight distortion can give a site a gradient or an asymmetry that the structure's symmetry forbids. Where it makes a site's atoms differ, the largest is given. An NQR line leaves out the hyperfine field of that order, which would split it.", "The remaining notes are on the crystal's structure and ground state.", "r²SCAN+U can choose the wrong magnetic order, or give one to a crystal that really has none."], "caution": "Some of these results are doubtful; see the notes after them.", "values": {"sites": {"Li1": {"Vzz_1e21_V_per_m2": 0.127, "asymmetry": 0.32, "Vzz_axis": "towards a neighbouring O", "isotope": "7Li", "quadrupole_coupling_size_MHz": 0.123, "highest_NQR_line_MHz": 0.063}, "Li2": {"Vzz_1e21_V_per_m2": 0.032, "asymmetry": 0.02, "Vzz_axis": "towards a neighbouring O", "isotope": "7Li", "quadrupole_coupling_size_MHz": 0.031, "highest_NQR_line_MHz": 0.016}, "Li3": {"Vzz_1e21_V_per_m2": -0.138, "asymmetry": 0.1, "Vzz_axis": "towards a neighbouring O", "isotope": "7Li", "quadrupole_coupling_size_MHz": 0.134, "highest_NQR_line_MHz": 0.067}, "Li4": {"Vzz_1e21_V_per_m2": -0.022, "asymmetry": 0.76, "Vzz_axis": "at 48° to its shortest bond (to O)", "isotope": "7Li", "quadrupole_coupling_size_MHz": 0.021, "highest_NQR_line_MHz": 0.012}, "Cr": {"Vzz_1e21_V_per_m2": -8.5, "asymmetry": 0.08, "isotope": "53Cr", "quadrupole_coupling_size_MHz": 30.8, "highest_NQR_line_MHz": 15.4}, "Ge": {"Vzz_1e21_V_per_m2": 4.34, "asymmetry": 0.0, "isotope": "73Ge", "quadrupole_coupling_size_MHz": 20.6, "highest_NQR_line_MHz": 3.43}, "O1": {"Vzz_1e21_V_per_m2": -5.97, "asymmetry": 0.62, "isotope": "17O", "quadrupole_coupling_size_MHz": 3.7, "highest_NQR_line_MHz": 1.04}, "O2": {"Vzz_1e21_V_per_m2": 3.02, "asymmetry": 0.85, "isotope": "17O", "quadrupole_coupling_size_MHz": 1.87, "highest_NQR_line_MHz": 0.507}, "O3": {"Vzz_1e21_V_per_m2": -6.12, "asymmetry": 0.66, "isotope": "17O", "quadrupole_coupling_size_MHz": 3.79, "highest_NQR_line_MHz": 1.06}}}, "structure": {"cell": {"a": 5, "b": 8.515, "c": 5.052, "beta": 110.17}, "sites": [["Li", "2a", 0, 0, 0], ["Li", "2a", 0, 0.3174, 0], ["Li", "2a", 0, 0.6722, 0], ["Li", "2b", 0, 0.168, 0.5], ["Cr", "2b", 0, 0.837, 0.5], ["Ge", "2b", 0, 0.4955, 0.5], ["O", "4c", 0.2141, 0.6604, 0.7248], ["O", "4c", 0.2441, 0.4804, 0.2769], ["O", "4c", 0.2495, 0.3438, 0.7259]], "relaxed_in": "r²SCAN+U (U = 1 eV on Cr)", "starting_structure": "a calculated one from the Open Quantum Materials Database"}, "ground_state": {"method": "r²SCAN+U", "program": "dft", "energy_above_hull_meV_per_atom": 18, "magnetic_order": "ferromagnetic", "kind_of_order_is_decided_in_this_method": false}, "notes_on_the_results": {"notes": ["Where the asymmetry is near 1, Vzz's sign and axis say little.", "The remaining notes are on the crystal's structure and ground state.", "The magnetic order is undecided, since the lowest states are too close to rank with confidence.", "The gap depends on the order: in r²SCAN+U and on the same k-points, another state, with opposed spins and no net moment, has a gap that is 0.23 eV wider.", "The electrons with a U may settle in several states, and this is the lowest that a search found in this cell.", "In our tests on oxides of tetravalent or pentavalent Cr, so narrow a gap in r²SCAN with a U was typically a quarter of HSE06's. So it may be several times too narrow, though the only one that we could set against measurement was too wide."]}, "run_times": {"this_property": ["r²SCAN+U single point with electric field gradients (12 atoms, 448 k-points, spin-polarised): 29 s on 16 vCPUs (Intel Xeon)."]}}